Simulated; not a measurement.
{"material": "amorphous Zr₆₅Ba₁₉Ti₁₆ oxide", "family": "amorphous high-κ oxides", "design": {"base": "Zr", "second": "Ti", "second_percent": 16, "third": "Ba", "third_percent": 19, "fourth": null, "fourth_percent": 0, "nitrogen": 0}, "nominal_atomic_percent": {"Ba": 6.76, "O": 64.41, "Ti": 5.69, "Zr": 23.13}, "method": "The learned potential PET-MAD-S 1.6 cooled 6 melts of about 99 atoms (starting temperature 3800 to 4300 K) at 84 to 95 K/ps, with its pressure corrected to DFT's, to 45% of their starting temperature, and then to 300 K in a few ps. r²SCAN+rVV10 then relaxed each glass's atoms and volume at 0 K. Springs kept the hot anions from pairing. So fast a quench leaves more disorder than a real glass has, and the composition may really crystallise or unmix. VASP then calculated the cells in r²SCAN+rVV10 at one k-point, without spin. A cell counts as relaxed if no force is over 0.15 eV/Å. A learned potential proposes how the ions follow a strain or a field, and directions in which it slides are pinned. That can leave one cell's modulus a fifth too high. The moduli are Voigt's averages, an upper bound. Neighbours are counted within 1.32 times the cation's usual distance to its three nearest anions, and their means are over the cations. The mean bond length averages each kind of bond's median. The formation energy is from the elements' crystals and molecules, whose runs had their own cutoff and k-meshes, with no correction. The electrons' responses are plain r²SCAN's. The spectrum is of independent electrons on a finer mesh, with the empty bands raised by HSE06's shift. Tauc's line is fitted where α is 30,000 to 200,000 per cm, and no gap is given where it ends well below the cells' lowest transitions. The index is at 633 nm, from ε∞ in a finite field, with that spectrum's dispersion.", "check_against_measurements": {"summary": "Against measurements on dense films and bulk glasses of oxides and oxynitrides, this method's mean error, and its root-mean-square error in a change, were: density 1% low and 5% (45 cases); Young's modulus 18% low and 21% (29 cases); index 1% high and 3% (34 cases); dielectric constant κ 3% low and 37% (76 cases); Tauc gap 13% low and 23% (31 cases, and 1 with no value). Over amorphous materials of all sorts, they were 1% high and 2% for 50 bond lengths, and 1% high and 13% for 53 coordination numbers. No formation energy or thermal conductivity was compared.", "properties": {"density": {"bar": "met", "least_change_taken_as_resolved": "12%"}, "Young's modulus": {"bar": "missed, with an error in a change of 21% (23% among films), against a bar of 11% and 64% for predicting no change", "least_change_taken_as_resolved": "26%"}, "refractive index": {"bar": "missed, with an error in a change of 4.1% among films, against a bar of 3.5% and 19% for predicting no change", "least_change_taken_as_resolved": "7%"}, "dielectric constant κ": {"bar": "missed, with an error in a change of 37% (45% among films), against a bar of 15% and 90% for predicting no change", "least_change_taken_as_resolved": "57%"}, "Tauc gap": {"bar": "missed, with an error in a change of 23%, against a bar of 9% and 39% for predicting no change", "least_change_taken_as_resolved": "26%"}, "mean bond length": {"bar": "missed, with an error in a change of 2.7% among films, against a bar of 2% and 22% for predicting no change", "least_change_taken_as_resolved": "4%"}, "mean coordination number": {"bar": "missed, with an error in a change of 13% (15% among films), against a bar of 10% and 69% for predicting no change", "least_change_taken_as_resolved": "17%"}}}, "known_limit": "In the comparison with measurements, five of nine films with much La or Zr had a calculated κ of 1.6 to 1.8 times the measured one, though two of LaLuO₃ had a third too little. So a rise in κ that comes from adding either may not be real.", "density_g_per_cm3": {"mean": 5.196, "standard_error": 0.046, "cells": 6}, "youngs_modulus_gpa": {"mean": 102.97, "standard_error": 5.817, "cells": 6}, "refractive_index": {"mean": 2.117, "standard_error": 0.013, "cells": 4}, "static_dielectric_constant": {"mean": 21.202, "standard_error": 1.16, "cells": 4}, "tauc_gap_ev": {"mean": 4.768, "standard_error": 0.024, "cells": 4}, "mean_coordination": {"mean": 6.599, "standard_error": 0.056, "cells": 6}, "mean_bond_length_angstrom": {"mean": 2.266, "standard_error": 0.006, "cells": 6}, "formation_energy_ev_per_atom": {"mean": -3.565, "standard_error": 0.006, "cells": 6}, "reuss_lower_bound_on_youngs_modulus_gpa": 93.055, "neighbours": {"Ba": {"O": {"number": 8.55, "median_distance_angstrom": 2.819}}, "O": {"Ba": {"number": 0.891, "median_distance_angstrom": 2.819}, "Ti": {"number": 0.471, "median_distance_angstrom": 1.912}, "Zr": {"number": 2.281, "median_distance_angstrom": 2.123}}, "Ti": {"O": {"number": 5.324, "median_distance_angstrom": 1.912}}, "Zr": {"O": {"number": 6.348, "median_distance_angstrom": 2.123}}}, "spectrum": {"note": "Near and below the gap it includes the defect states that so fast a quench leaves.", "photon_energy_ev": [3.8, 4.3, 4.8, 5.3, 5.8, 6.3, 6.8, 7.3, 7.8], "epsilon_2": [0.0, 0.001, 0.053, 0.581, 1.827, 2.788, 3.893, 4.787, 5.252]}, "notes_on_the_results": {"remarks": ["HSE06's highest filled and lowest empty levels at Γ, which may be a defect's, lie 4.78, 4.85, 4.69, 4.37 eV apart in the cells. It puts the six levels on each side of the gap 1.19 eV further apart, on average, than r²SCAN does.", "Tauc's line is fitted to the cells' mean r²SCAN spectrum of independent electrons, raised by that much, where α is 30,000 to 200,000 cm⁻¹. α first reaches 10,000 cm⁻¹ at 4.90 eV and 100,000 cm⁻¹ at 5.45 eV.", "The cells' own indices are 2.082, 2.114, 2.132, 2.138, and those cells' mean density is 5.227 g/cm³."]}, "run_times": ["melt and quench on the learned potential PET-MAD-S 1.6 (with VASP's single points, to correct its pressure), 6 runs (98 to 101 atoms): 4,266 to 8,882 s each on 4 vCPUs (AMD EPYC, Intel Xeon).", "r²SCAN+rVV10 relaxation in VASP, 6 runs (98 to 101 atoms): 457 to 6,138 s each on 16 vCPUs (AMD EPYC, Intel Xeon).", "r²SCAN response to a field in VASP, 4 runs (98 to 101 atoms): 1,300 to 2,764 s each on 16 vCPUs (AMD EPYC, Intel Xeon).", "r²SCAN+rVV10 force constants in VASP, 4 runs (98 to 101 atoms): 500 to 1,141 s each on 16 vCPUs (AMD EPYC, Intel Xeon).", "r²SCAN+rVV10 elastic constants in VASP, 6 runs (98 to 101 atoms): 917 to 1,548 s each on 16 vCPUs (AMD EPYC, Intel Xeon).", "HSE06 levels in VASP, 4 runs (98 to 101 atoms): 296 to 317 s each on 16 vCPUs (AMD EPYC, Intel Xeon).", "r²SCAN optical spectrum in VASP, 4 runs (98 to 101 atoms): 780 to 1,353 s each on 16 vCPUs (AMD EPYC)."]}